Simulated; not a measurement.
{"material": "amorphous Si₆₃Al₁₇Ca₁₀Ge₁₀ oxide", "nominal_atomic_percent": {"Al": 6.04, "Ca": 3.55, "Ge": 3.55, "O": 64.48, "Si": 22.38}, "how_its_cells_were_made": "The learned potential PET-MAD-S 1.6 cooled 6 melts of about 100 atoms (starting temperature 4000 to 4200 K) at 88 to 93 K/ps, with its pressure corrected to DFT's, to 45% of their starting temperature, and then to 300 K in a few ps. VASP, in r²SCAN+rVV10 without spin, then relaxed each glass's atoms and volume at 0 K. Springs kept the hot anions from pairing. So fast a quench leaves more disorder than a real glass has, and the composition may really crystallise or unmix.", "cell": "Number 6 of 6. One cell's values scatter about the glass's.", "atoms_in_the_cell": {"Al": 6, "Ca": 3, "Ge": 3, "O": 64, "Si": 23}, "structure": {"method": "A learned potential's quench, last relaxed in r²SCAN+rVV10 by our DFT code.", "cubic_cell_side_angstrom": 10.984, "positions_angstrom": {"Al": [[0.74, 7.82, 5.4], [9.68, 0.79, 6.86], [8.89, 8.98, 5.09], [3.87, 2.25, 3.69], [8.8, 7.65, 10.67], [8.5, 4.95, 1.01]], "Ca": [[9.62, 7.88, 2.42], [6.03, 5.82, 9.28], [2.2, 0.41, 6.62]], "Ge": [[7.05, 3.3, 3.63], [10.36, 0.28, 9.88], [6.4, 1.45, 10.74]], "O": [[0.75, 6.75, 1.77], [1.07, 1.05, 1.61], [0.3, 1.6, 7.22], [3.78, 1.69, 5.42], [7.81, 8.27, 3.83], [10.51, 1.78, 3.61], [7.49, 3.99, 7.92], [5.36, 3.14, 3.52], [2.2, 2.71, 3.33], [7.64, 2.0, 9.67], [5.33, 0.73, 9.62], [0.21, 6.76, 6.61], [6.73, 9.89, 8.05], [9.85, 3.06, 9.09], [2.17, 8.93, 8.84], [5.54, 2.82, 0.36], [4.29, 5.95, 6.03], [9.57, 10.94, 8.39], [7.85, 1.72, 3.8], [2.89, 2.51, 0.42], [3.43, 7.18, 2.13], [1.54, 0.36, 4.12], [7.37, 4.03, 5.23], [7.77, 4.11, 2.32], [9.03, 10.68, 2.67], [2.17, 8.4, 0.36], [3.87, 8.3, 7.07], [8.72, 2.16, 6.57], [7.82, 7.69, 9.23], [8.47, 8.58, 6.69], [5.54, 8.03, 5.02], [4.06, 6.8, 9.33], [5.69, 9.36, 2.81], [0.69, 1.45, 10.03], [3.62, 9.76, 4.32], [10.86, 4.25, 7.15], [9.39, 0.73, 0.26], [6.98, 0.35, 0.98], [10.32, 8.26, 4.47], [6.13, 2.13, 6.64], [5.79, 6.61, 2.82], [2.18, 7.1, 4.68], [3.84, 4.24, 9.75], [4.6, 9.31, 9.35], [1.94, 4.76, 5.73], [2.57, 10.89, 10.7], [3.64, 5.14, 3.69], [9.33, 10.88, 5.23], [10.43, 6.99, 10.5], [0.17, 9.77, 10.32], [1.99, 5.73, 8.13], [8.69, 9.19, 0.6], [5.79, 0.06, 4.9], [7.89, 4.55, 10.36], [8.21, 6.67, 1.02], [4.33, 4.84, 1.23], [10.24, 4.75, 0.97], [1.62, 3.33, 8.79], [1.42, 9.44, 5.62], [1.53, 9.01, 2.83], [4.29, 0.77, 2.78], [1.56, 5.26, 10.69], [4.52, 0.13, 7.28], [6.24, 7.26, 7.38]], "Si": [[2.99, 5.76, 5.02], [8.48, 10.7, 1.11], [2.0, 7.8, 1.83], [3.63, 8.17, 8.69], [9.19, 0.86, 3.83], [4.88, 10.52, 3.61], [2.03, 9.81, 4.15], [0.18, 2.99, 8.11], [1.09, 1.59, 3.13], [6.23, 8.01, 3.56], [2.3, 4.73, 9.35], [4.35, 5.9, 2.45], [4.11, 3.57, 0.24], [5.33, 10.49, 8.59], [0.97, 5.4, 6.89], [5.13, 1.04, 6.03], [8.28, 3.42, 9.27], [4.97, 7.37, 6.34], [7.39, 8.4, 7.84], [1.84, 1.28, 0.21], [0.22, 5.89, 0.4], [7.44, 3.09, 6.54], [1.76, 9.52, 10.3]]}}, "density": {"method": "The volume that VASP's r²SCAN+rVV10 gave after the learned potential's quench.", "known_error": "It was 4% from the measured density (root mean square) in 45 oxide glasses and dense films.", "g_per_cm3": 2.72}, "thermal_conductivity": {"method": "Calculated by the harmonic theory of Allen and Feldman, in r²SCAN+rVV10 without spin, by our plane-wave PAW DFT code. That relaxed the cell's atoms again at its volume, to 0.003 eV/Å, and found its force constants by perturbation theory, at 500 eV and Γ. They were interpolated to 4×4×4 wavevectors, with the long-ranged forces of the Born charges. A mode's diffusivity sums its couplings to the others by the heat flux, and we gave that sum's delta function a Gaussian's standard deviation of 1.5 meV, which is four spacings of the lower half of the modes. The modes have Bose–Einstein statistics, and the structure is frozen at every temperature. Anharmonicity, the long free paths of sound waves, any electrons' heat and a film's interfaces are left out.", "known_error": "It usually reads low, and it failed its check on films. For about 55 bulk oxide glasses at room temperature, it gave a median 0.8 of the measured value, and 0.65 to 1.1 for eight in ten. About a quarter of those were measured as diffusivities, which we multiplied by our own heat capacities. For 19 oxide and nitride films the median was 0.8 too, but that range was 0.5 to 1.6, and it predicted the changes between one laboratory's films no better than assuming none. In–Zn and In–Ga–Zn oxides read 0.45 to 0.75, and no oxide of Hf or Zr could be checked. Other temperatures are nearly unchecked, and the cold values can be much lower still, as Si₃N₄'s was at 100 K.", "at_300_k_w_per_m_k": 0.856, "along_x_y_and_z_at_300_k_w_per_m_k": [0.834, 0.806, 0.929], "by_temperature_w_per_m_k": {"100 K": 0.426, "150 K": 0.592, "200 K": 0.708, "250 K": 0.792, "300 K": 0.856, "400 K": 0.944, "500 K": 0.999, "600 K": 1.04}}, "dielectric_response": {"method": "Perturbation theory in r²SCAN+rVV10 by our DFT code, on a shifted 2×2×2 mesh, with the ions' part from the harmonic modes at Γ. One soft mode can dominate that part in a cell.", "known_error": "These weren't themselves checked against measurements. In 356 oxide cells both constants were a median 2% above those of a method in VASP, whose static constant erred by about 25% against measured oxides. That one was 1.6 to 1.8 times too high for five of nine films with much La or Zr, and only 0.4 to 0.6 of the four highest measured constants, those of Nb₂O₅, SrTa₂O₆, LaLuO₃ and a bismuth borate.", "electronic_dielectric_constant": 2.44, "static_dielectric_constant": 5.57, "mean_born_charges_e": {"Al": 2.69, "Ca": 2.39, "Ge": 3.25, "O": -1.67, "Si": 3.21}}, "run_times": ["r²SCAN+rVV10 relaxation, perturbation theory with a field and Allen–Feldman sums in our DFT code (99 atoms): 431 s on 16 vCPUs (AMD EPYC)."]}